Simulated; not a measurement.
{"formula": "BaMoO4", "space_group": "I4_1/a", "property": "the gap and the moments in a hybrid functional", "method": {"name": "a hybrid functional, starting from the crystal as relaxed in r²SCAN", "program": "dft", "settings": {"hybrid": "B3LYP"}, "run_in": "B3LYP", "as_run": ["The DFT code calculated the crystal as relaxed in r²SCAN, with no atom moved, in B3LYP, which has 20% exact exchange at every range, with parameters fitted to molecules."], "in_general": "Bands and any moments are made self-consistent in the hybrid from the ground state's magnetic order, with atoms held and without spin–orbit coupling. The less a crystal screens, the more exact exchange it needs. In our tests against 125 nonmagnetic solids' measured gaps, HSE06 was mostly nearer where PBE0 gave under 5 eV, which averaged 0.5 too wide. PBE0 was nearer above. Beyond 6.5 eV both fell short. The DFT code gives the levels and the moments, and our own scripts find the band edges among them."}, "notes": ["The DFT code calculated the crystal as relaxed in r²SCAN, with no atom moved, in B3LYP, which has 20% exact exchange at every range, with parameters fitted to molecules."], "values": {"band_gap_by_B3LYP_in_eV": 5.91}, "structure": {"origin_choice": 2, "cell": {"a": 5.615, "c": 12.761}, "sites": [["Ba", "4a", 0, 0.25, 0.125], ["Mo", "4b", 0, 0.25, 0.625], ["O", "16f", 0.1209, 0.0177, 0.7025]], "relaxed_in": "r²SCAN", "starting_structure": "a measured one from the Crystallography Open Database"}, "notes_on_the_results": {"notes": ["Band gap (B3LYP): 5.91 eV, direct, at Γ. r²SCAN's own gap is 4.51 eV, and direct."]}, "run_times": {"this_calculation": ["B3LYP single point with band energies (12 atoms, 32 k-points, bands at 3 k-points): 50 s on 16 vCPUs (Intel Xeon)."]}}